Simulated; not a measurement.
{"series": "The Σ19 (32-50)[0001] symmetric tilt boundary in hcp crystals", "what_changes": "the crystal", "about": "These values are gathered from the members' own records, and the series may have further members that aren't given here. A pair of members is compared in the methods that have both. The methods disagree on it if two put it in opposite orders, each by more than any stated margin, and it's otherwise too close to tell if one is within that margin. Signs are counted likewise. A percentage is null where the mean size is within the margin. Agreement between methods doesn't show that they're right.", "quantities": [{"quantity": "the boundary's energy, in J/m²", "methods_and_checks": [{"for": ["Co"], "about": "DFT at 0 K in the DFT code, on the lowest form that a search with potentials found, but for any that was set aside. The parted faces keep the boundary's repeat, with no larger reconstruction, and may keep part of the boundary. This sort missed its lab check, of clean boundaries in metals. The median of three of our higher-energy boundaries stood for a polycrystal. The energies were measured hot, and ours are at 0 K. Works of separation are unchecked."}, {"for": ["Hf", "Ru", "Zr"], "about": "DFT at 0 K in the DFT code, on the lowest form that a search with potentials found, but for any that was set aside. r²SCAN relaxed it, and PBEsol and RPBE are single points, scaled to their own bulk volumes. The parted faces keep the boundary's repeat, with no larger reconstruction, and may keep part of the boundary. This sort missed its lab check, of clean boundaries in metals. The median of three of our higher-energy boundaries stood for a polycrystal. The energies were measured hot, and ours are at 0 K. Works of separation are unchecked."}], "members": [{"member": "Co"}, {"member": "Hf", "note": "With all its atoms free, the cleaved cell's thin grains or its second boundary changed, and r²SCAN's work of separation was 2.82 J/m². So the half of it around that boundary was held, which can leave the work a few per cent high. The grains are distorted even in their middles (an atom's neighbours lie up to 0.25 Å from their places), so the two boundaries interact. ", "r²SCAN": 0.624, "PBEsol": 0.577, "RPBE": 0.575}, {"member": "Ru", "note": "Few or none of the search's random starts led straight to this form, so a lower one may well exist. With all its atoms free, the cleaved cell's thin grains or its second boundary changed, and r²SCAN's work of separation was 3.87 J/m². So the half of it around that boundary was held, which can leave the work a few per cent high.", "r²SCAN": 1.664, "PBEsol": 1.75, "RPBE": 1.511}, {"member": "Zr", "note": "In our r²SCAN single points the ω phase lies about 15 meV an atom below hcp, so an ω-like core would be favoured. Few or none of the search's random starts led straight to this form, so a lower one may well exist. A lower candidate was set aside, since its grains had distorted to their middles or its relaxation hadn't ended. With all its atoms free, the cleaved cell's thin grains or its second boundary changed, and r²SCAN's work of separation was 2.81 J/m². So the half of it around that boundary was held, which can leave the work a few per cent high. The grains are distorted even in their middles (an atom's neighbours lie up to 0.20 Å from their places), so the two boundaries interact. ", "r²SCAN": 0.505, "PBEsol": 0.462, "RPBE": 0.47}]}, {"quantity": "the work of separation, in J/m²", "methods_and_checks": [{"for": ["Co"], "about": "DFT at 0 K in the DFT code, on the lowest form that a search with potentials found, but for any that was set aside. The parted faces keep the boundary's repeat, with no larger reconstruction, and may keep part of the boundary. This sort missed its lab check, of clean boundaries in metals. The median of three of our higher-energy boundaries stood for a polycrystal. The energies were measured hot, and ours are at 0 K. Works of separation are unchecked."}, {"for": ["Hf", "Ru", "Zr"], "about": "DFT at 0 K in the DFT code, on the lowest form that a search with potentials found, but for any that was set aside. r²SCAN relaxed it, and PBEsol and RPBE are single points, scaled to their own bulk volumes. The parted faces keep the boundary's repeat, with no larger reconstruction, and may keep part of the boundary. This sort missed its lab check, of clean boundaries in metals. The median of three of our higher-energy boundaries stood for a polycrystal. The energies were measured hot, and ours are at 0 K. Works of separation are unchecked."}], "members": [{"member": "Co"}, {"member": "Hf", "note": "With all its atoms free, the cleaved cell's thin grains or its second boundary changed, and r²SCAN's work of separation was 2.82 J/m². So the half of it around that boundary was held, which can leave the work a few per cent high. The grains are distorted even in their middles (an atom's neighbours lie up to 0.25 Å from their places), so the two boundaries interact. ", "r²SCAN": 3.55, "PBEsol": 3.66, "RPBE": 3.02}, {"member": "Ru", "note": "Few or none of the search's random starts led straight to this form, so a lower one may well exist. With all its atoms free, the cleaved cell's thin grains or its second boundary changed, and r²SCAN's work of separation was 3.87 J/m². So the half of it around that boundary was held, which can leave the work a few per cent high.", "r²SCAN": 5.46, "PBEsol": 6.07, "RPBE": 4.75}, {"member": "Zr", "note": "In our r²SCAN single points the ω phase lies about 15 meV an atom below hcp, so an ω-like core would be favoured. Few or none of the search's random starts led straight to this form, so a lower one may well exist. A lower candidate was set aside, since its grains had distorted to their middles or its relaxation hadn't ended. With all its atoms free, the cleaved cell's thin grains or its second boundary changed, and r²SCAN's work of separation was 2.81 J/m². So the half of it around that boundary was held, which can leave the work a few per cent high. The grains are distorted even in their middles (an atom's neighbours lie up to 0.20 Å from their places), so the two boundaries interact. ", "r²SCAN": 3.13, "PBEsol": 3.35, "RPBE": 2.73}]}, {"quantity": "the excess volume, in Å³/Å²", "methods_and_checks": [{"for": ["Co"], "about": "DFT at 0 K in the DFT code, on the lowest form that a search with potentials found, but for any that was set aside. The parted faces keep the boundary's repeat, with no larger reconstruction, and may keep part of the boundary. This sort missed its lab check, of clean boundaries in metals. The median of three of our higher-energy boundaries stood for a polycrystal. The energies were measured hot, and ours are at 0 K. Works of separation are unchecked."}, {"for": ["Hf", "Ru", "Zr"], "about": "DFT at 0 K in the DFT code, on the lowest form that a search with potentials found, but for any that was set aside. r²SCAN relaxed it, and PBEsol and RPBE are single points, scaled to their own bulk volumes. The parted faces keep the boundary's repeat, with no larger reconstruction, and may keep part of the boundary. This sort missed its lab check, of clean boundaries in metals. The median of three of our higher-energy boundaries stood for a polycrystal. The energies were measured hot, and ours are at 0 K. Works of separation are unchecked."}], "members": [{"member": "Co"}, {"member": "Hf", "note": "With all its atoms free, the cleaved cell's thin grains or its second boundary changed, and r²SCAN's work of separation was 2.82 J/m². So the half of it around that boundary was held, which can leave the work a few per cent high. The grains are distorted even in their middles (an atom's neighbours lie up to 0.25 Å from their places), so the two boundaries interact. ", "r²SCAN": 0.04}, {"member": "Ru", "note": "Few or none of the search's random starts led straight to this form, so a lower one may well exist. With all its atoms free, the cleaved cell's thin grains or its second boundary changed, and r²SCAN's work of separation was 3.87 J/m². So the half of it around that boundary was held, which can leave the work a few per cent high.", "r²SCAN": 0.21}, {"member": "Zr", "note": "In our r²SCAN single points the ω phase lies about 15 meV an atom below hcp, so an ω-like core would be favoured. Few or none of the search's random starts led straight to this form, so a lower one may well exist. A lower candidate was set aside, since its grains had distorted to their middles or its relaxation hadn't ended. With all its atoms free, the cleaved cell's thin grains or its second boundary changed, and r²SCAN's work of separation was 2.81 J/m². So the half of it around that boundary was held, which can leave the work a few per cent high. The grains are distorted even in their middles (an atom's neighbours lie up to 0.20 Å from their places), so the two boundaries interact. ", "r²SCAN": 0.04}]}]}